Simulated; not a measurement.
{"formula": "Sr8Ag", "space_group": "I4/mmm", "property": "Bader charges", "method": {"name": "r²SCAN, with Bader's analysis of the density", "program": "our DFT code", "known_error": "In our tests on over 100 crystals, our DFT code's and VASP's mean charges of an element differed by 0.01 e in the median, and by about 0.3 e at most, in perchlorates, where our DFT code's match a calculation with all the electrons."}, "notes": ["Sites are numbered by element in the order of the structure's list, and are given only where an element's atoms differ by 0.05 e or more.", "A Bader charge is not an oxidation state: in a salt it's usually smaller, and in an alloy it also counts how the atoms share the space.", "Our own script averages the atoms' charges, and gives any maximum of the density on a bond between two like atoms of a non-metal or metalloid to those atoms.", "Electrons between the atoms, as in an electride, count as an atom's unless the density has a maximum there."], "structure": {"cell": {"a": 14.062, "c": 4.493}, "sites": [["Sr", "8h", 0.3538, 0.3538, 0], ["Sr", "8i", 0.3356, 0, 0], ["Ag", "2a", 0, 0, 0]], "relaxed_in": "r²SCAN", "starting_structure": "a calculated one from the Alexandria database"}, "values": {"mean_charges_e": {"Sr": 0.29, "Ag": -2.1}, "charges_of_unlike_sites_e": {"Sr1": 0.76, "Sr2": -0.17}, "mean_basin_volumes_Å3": {"Sr": 46.8, "Ag": 64.9}, "electrons_outside_the_atoms_per_formula_unit": 0.25}, "ground_state": {"method": "r²SCAN", "program": "our DFT code", "energy_above_hull_meV_per_atom": 108, "magnetic_order": "none"}, "notes_on_the_results": {"notes": ["The density has maxima away from the nuclei, whose 0.25 electrons per formula unit belong to no atom."]}, "run_times": {"this_property": ["Our DFT code, r²SCAN single point with Bader charges (9 atoms, 192 k-points): 72 s on 4 vCPUs (Intel Xeon)."]}}